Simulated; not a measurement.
{"formula": "Mg3HgO4", "space_group": "Cmmm", "property": "point defect", "of": {"defect": "Al on Mg's site", "site": ["Mg", "2a", 0, 0, 0]}, "method": {"name": "HSE06 supercell at one k-point, with the atoms held where r²SCAN left them after a search in PBEsol, and corrected for its size", "program": "VASP 6.6.1, with our DFT code for the band gap and the permittivities, and pydefect 0.10.1 for the correction", "known_error": "Twenty donors' levels were 0.13 eV from measured ones on average, but the eight deeper than 0.1 eV were 0.3 off and the worst 1.2."}, "notes": ["Charges from +1 to −1 were calculated, in a supercell of 96 atoms whose images lie 10.8 Å apart. There, at one mean-value k-point, away from Γ, VASP relaxed eleven defect structures with PBEsol, and then, with r²SCAN, the best at each charge that the defect held. A relaxation stops, often at its first step in the second functional, once it is predicted to gain under 4 meV more in the first or 8 meV in the second, and that gain is counted. One that runs out of steps may have up to 50 meV left. The size correction (after Kumagai and Oba) uses a static permittivity of 18 to 22 by axis. Of two sites it is on the one that is lowest at a charge of +1, by 0.99 eV in PBEsol. Its other charges were started only there, and on another site its levels may differ.", "Only the nearest neighbours are listed, so longer bonds may be left out.", "A shallow level's depth isn't the hybrid's own, since the model takes its mass and permittivity from the study in r²SCAN.", "The remaining notes are on the crystal's structure and ground state.", "The gap in r²SCAN is typically 20 to 30% too narrow, by our tests."], "caution": "Some of these results are doubtful; see the notes after them.", "values": {"host_band_gap_eV": 2.15, "stable_charges": [1, 0], "transition_levels": [{"charges": "+1/0", "above_valence_band_eV": 2.15, "below_conduction_band_eV": 0.0, "kind": "shallow donor"}]}, "structure": {"cell": {"a": 6.297, "b": 8.805, "c": 3.1}, "sites": [["Mg", "2a", 0, 0, 0], ["Mg", "4f", 0.25, 0.25, 0.5], ["Hg", "2b", 0.5, 0, 0], ["O", "4h", 0.2184, 0, 0.5], ["O", "4i", 0, 0.2371, 0]], "relaxed_in": "r²SCAN", "starting_structure": "a guess, made by putting other elements into a known structure and scaling its cell"}, "ground_state": {"method": "r²SCAN", "program": "our DFT code", "energy_above_hull_meV_per_atom": 171, "magnetic_order": "none"}, "notes_on_the_results": {"notes": ["VASP then ran HSE06 on two of the defect's structures and on the perfect cell, with the atoms held. Those are the states that were stable in r²SCAN or might become so, and the hybrid hasn't tested any other charge. The valence-band top is the perfect cell's highest level, moved by r²SCAN's step from its k-point to the true top, and the gap of 2.1 eV is HSE06's by our DFT code. These values leave out spin–orbit coupling, which narrows the ground state's gap by 0.05 eV.", "As the Fermi level rises through the gap, the defect's charge goes from +1 to 0. (+1/0) is shallow: no deeper state of its electron was found, and a hydrogen-like model with a calculated band mass of 0.27 free-electron masses binds it by under 0.01 eV. No negative state was found to be stable in the gap.", "Counting from the valence-band top, the study from r²SCAN's energies, in the same gap, has (+1/0) shallow, under 0.01 eV from the conduction-band bottom by a hydrogen-like model.", "At a charge of +1, it has 6 O at 1.92 to 1.97 Å, where Mg had 6 O at 2.08 Å.", "In HSE06 some of the charge is in a band at a charge of 0, so that state is left out.", "At a charge of −1 the extra electrons spread widely from each of the search's usual starting structures that settled in PBEsol, whose conduction band lies too low. So four distorted starting structures were relaxed again at a k-point where that band lies 0.81 eV higher. None gave a settled structure with those electrons localised in the gap. A DX centre isn't ruled out.", "These further numbers aren't settled. A state at a charge of 0 isn't counted, since some of the charge is in a band. If it is counted, then by HSE06's own states, at +1 and 0, (+1/0) lies 0.47 eV inside the conduction band. The energy of so spread an electron depends on the cell. At its one k-point, the perfect crystal's lowest empty level lies 0.74 eV above the conduction-band bottom, and the electron gains up to 0.13 eV by exchange with itself."]}, "run_times": {"this_property": ["Our DFT code, r²SCAN single point (8 atoms, 120 k-points): 4 s on 4 vCPUs (AMD EPYC).", "Our DFT code, HSE06 single point with band energies (8 atoms, 225 k-points, bands at 4 k-points): 50 s on 16 vCPUs (AMD EPYC).", "Our DFT code, r²SCAN single point with band energies (8 atoms, 250 k-points, bands at 4 k-points): 4 s on 4 vCPUs (AMD EPYC).", "Our DFT code, r²SCAN DFPT Γ-point phonons, permittivity and Born charges with their ground state (8 atoms, 180 k-points, further k-points of its own for the field's response): 21 s on 16 vCPUs (AMD EPYC).", "pydefect, finite-size charge corrections, 12 runs: 2 to 3 s each on 4 vCPUs, summing to 28 s.", "Its runs, timed or not, include those on the perfect crystal, and the semilocal search for the defect's structures."]}}